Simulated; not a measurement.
{"material": "amorphous As₃₉Ge₃₀Se₃₁", "family": "selector and phase-change alloys", "design": {"base": "Se", "second": "As", "second_percent": 39, "third": "Ge", "third_percent": 30, "fourth": null, "fourth_percent": 0}, "nominal_atomic_percent": {"As": 39.0, "Ge": 30.0, "Se": 31.0}, "method": "One cell of this glass, which learned potentials quenched from the melt and DFT then relaxed. One cell's values scatter about the glass's. The melts were cooled under a load, which was chosen to bring six trial glasses near their measured densities. So fast a quench leaves more disorder than a real glass has, and the composition may really crystallise or unmix. VASP then calculated the cells in r²SCAN+rVV10 at one k-point, without spin. A cell counts as relaxed if no force is over 0.15 eV/Å. A learned potential proposes how the ions follow a strain or a field, and directions in which it slides are pinned. That can leave one cell's modulus a fifth too high. The moduli are Voigt's averages, an upper bound. Neighbours are counted within 0.4 Å of the sum of their covalent radii but not across four-membered rings, and their means are over the atoms. The mean bond length averages each kind of bond's median. The formation energy is from the elements' crystals and molecules, whose runs had their own cutoff and k-meshes, with no correction. The electrons' responses are plain r²SCAN's. The spectrum is of independent electrons on a finer mesh, with the empty bands raised by HSE06's shift. Tauc's line is fitted where α is 100,000 to 400,000 per cm. The index is at 1550 nm, from that spectrum alone. The index leaves out the defects' absorption, below the Tauc gap or under 0.25 eV in r²SCAN. A nearly gapless cell's index can be a fifth from the others'.", "check_against_measurements": {"summary": "Against measurements on chalcogenide films and glasses, this method's mean error, and its root-mean-square error in a change, were: density 3% low and 4% (32 cases, and 1 with no value); Young's modulus 14% low and 20% (32 cases); index 7% high and 11% (18 cases); dielectric constant κ 4% high and 24% (8 cases, and 2 with no value); Tauc gap 22% low and 29% (27 cases). Over amorphous materials of all sorts, they were 1% high and 2% for 50 bond lengths, and 1% high and 13% for 53 coordination numbers. Between like materials the Tauc gap did no better than predicting no change. There were too few cases to judge dielectric constant κ. No formation energy or thermal conductivity was compared.", "properties": {"density": {"bar": "met", "least_change_taken_as_resolved": "10%"}, "Young's modulus": {"bar": "missed, with an error in a change of 20%, against a bar of 13% and 44% for predicting no change", "least_change_taken_as_resolved": "22%"}, "refractive index": {"bar": "missed, with an error in a change of 11%, against a bar of 3.5% and 22% for predicting no change", "least_change_taken_as_resolved": "13%"}, "mean bond length": {"bar": "missed, with an error in a change of 2.7% among films, against a bar of 2% and 22% for predicting no change", "least_change_taken_as_resolved": "4%"}, "mean coordination number": {"bar": "missed, with an error in a change of 13% (15% among films), against a bar of 10% and 69% for predicting no change", "least_change_taken_as_resolved": "17%"}}, "failed": {"Tauc gap, between like materials": "an error in a change of 29%, against a bar of 9% and 24% for predicting no change"}}, "atoms_in_the_cell": {"As": 40, "Ge": 31, "Se": 32}, "density_g_per_cm3": 4.765, "youngs_modulus_gpa": 34.792, "mean_coordination": 2.99, "mean_bond_length_angstrom": 2.454, "formation_energy_ev_per_atom": -0.02, "static_dielectric_constant": 16.776, "refractive_index": 3.765, "tauc_gap_ev": 0.826, "bulk_modulus_gpa": 24.721, "shear_modulus_gpa": 13.747, "electronic_dielectric_constant": 12.158, "hse06_gap_between_levels_at_gamma_ev": 0.765, "failures": [], "structure_from_the_learned_potential": {"cubic_cell_side_angstrom": 13.996, "positions_angstrom": {"As": [[8.244, 10.502, 11.416], [13.293, 5.162, 5.685], [2.196, 1.006, 13.516], [4.041, 10.073, 4.369], [9.308, 9.95, 3.272], [3.61, 5.478, 10.172], [3.078, 12.752, 9.584], [1.954, 8.705, 4.493], [5.321, 12.868, 12.371], [0.588, 5.486, 7.799], [11.235, 0.978, 8.739], [12.56, 9.033, 7.021], [4.124, 7.046, 11.963], [7.645, 11.848, 3.075], [5.355, 12.079, 10.084], [11.79, 1.413, 5.156], [7.946, 12.462, 0.692], [3.057, 6.457, 4.429], [4.77, 6.341, 8.152], [5.152, 13.583, 2.662], [10.29, 12.058, 0.08], [3.65, 12.246, 1.287], [11.66, 5.145, 12.68], [4.784, 10.104, 1.941], [12.499, 11.673, 3.921], [6.958, 8.783, 10.232], [10.772, 10.44, 5.147], [6.622, 10.937, 13.275], [13.355, 11.646, 9.26], [1.415, 8.924, 2.079], [7.349, 1.742, 0.235], [0.44, 2.796, 13.611], [13.175, 13.43, 5.53], [10.528, 9.108, 8.476], [6.408, 4.094, 0.271], [4.621, 9.514, 10.812], [12.469, 0.782, 1.3], [12.485, 2.581, 7.284], [11.673, 10.301, 10.424], [11.885, 0.953, 11.14]], "Ge": [[6.905, 0.733, 11.93], [9.686, 2.947, 2.523], [5.345, 3.954, 10.977], [1.838, 0.292, 11.12], [1.683, 10.625, 10.089], [3.769, 13.959, 7.473], [0.492, 13.531, 0.589], [9.414, 3.024, 5.541], [13.616, 13.232, 11.126], [11.914, 12.898, 7.564], [13.034, 8.303, 10.836], [13.709, 6.239, 13.714], [8.715, 1.971, 9.182], [4.764, 2.301, 7.489], [0.039, 6.87, 2.121], [8.226, 8.33, 4.705], [5.275, 9.942, 6.587], [6.562, 7.006, 11.902], [2.837, 5.685, 6.757], [4.176, 8.71, 8.511], [13.688, 2.643, 11.251], [13.963, 7.748, 8.534], [10.956, 7.213, 11.531], [0.929, 5.354, 3.853], [13.072, 2.291, 3.186], [6.883, 5.097, 3.465], [6.278, 1.918, 5.531], [11.116, 12.95, 2.292], [4.211, 12.559, 4.601], [12.0, 7.252, 5.362], [9.396, 8.759, 12.737]], "Se": [[0.54, 8.265, 12.649], [7.477, 9.17, 6.834], [5.639, 12.446, 6.661], [8.727, 5.154, 2.042], [10.107, 6.861, 9.354], [12.822, 4.744, 10.611], [10.615, 4.062, 7.475], [1.51, 12.473, 2.455], [7.501, 4.922, 11.146], [3.538, 8.26, 1.137], [8.309, 1.096, 6.785], [6.279, 7.388, 3.692], [5.203, 3.846, 2.386], [1.885, 9.311, 7.964], [2.32, 13.541, 5.641], [9.88, 11.888, 6.909], [9.664, 2.079, 0.105], [7.664, 7.604, 13.922], [9.158, 13.719, 3.485], [1.556, 2.234, 9.808], [9.679, 6.638, 5.623], [5.767, 1.853, 9.933], [8.655, 13.86, 10.592], [7.122, 4.305, 5.73], [12.157, 8.016, 3.095], [1.644, 4.855, 13.379], [4.488, 3.208, 13.052], [13.722, 11.839, 13.052], [1.342, 3.053, 3.239], [11.838, 4.18, 2.548], [10.877, 9.725, 0.298], [2.884, 3.314, 6.337]]}}, "structure_relaxed_by_dft": {"cubic_cell_side_angstrom": 13.942, "positions_angstrom": {"As": [[8.287, 10.46, 11.441], [13.3, 5.043, 5.664], [2.157, 0.98, 13.482], [3.753, 10.181, 4.349], [9.33, 9.865, 3.196], [3.628, 5.45, 10.107], [3.069, 12.64, 9.471], [1.739, 8.686, 4.484], [5.335, 12.81, 12.287], [0.709, 5.41, 7.728], [11.235, 0.972, 8.712], [12.56, 8.88, 6.936], [4.076, 7.03, 11.924], [7.632, 11.727, 3.116], [5.378, 12.066, 9.964], [11.766, 1.309, 5.107], [7.885, 12.377, 0.73], [3.015, 6.542, 4.305], [4.837, 6.324, 8.098], [5.127, 13.515, 2.444], [10.24, 12.002, 0.081], [3.606, 12.088, 1.203], [11.635, 5.072, 12.631], [4.691, 9.986, 2.051], [12.422, 11.574, 3.857], [7.007, 8.744, 10.212], [10.735, 10.34, 5.133], [6.575, 10.859, 13.216], [13.339, 11.57, 9.202], [1.226, 8.945, 2.068], [7.269, 1.768, 0.302], [0.411, 2.779, 13.526], [13.211, 13.279, 5.487], [10.49, 9.05, 8.347], [6.366, 4.131, 0.332], [4.662, 9.549, 10.699], [12.376, 0.796, 1.262], [12.537, 2.529, 7.215], [11.585, 10.25, 10.288], [11.886, 0.951, 11.103]], "Ge": [[6.972, 0.693, 11.955], [9.627, 2.813, 2.577], [5.358, 3.939, 10.979], [1.91, 0.232, 11.073], [1.639, 10.547, 10.159], [3.802, 0.205, 7.482], [0.435, 13.465, 0.596], [9.392, 3.046, 5.574], [13.597, 13.151, 11.071], [11.885, 12.841, 7.512], [12.928, 8.228, 10.76], [13.677, 6.191, 13.62], [8.773, 1.982, 9.274], [4.804, 2.6, 7.535], [13.893, 6.806, 2.081], [8.173, 8.276, 4.658], [5.121, 9.978, 6.486], [6.51, 7.025, 11.916], [2.92, 5.738, 6.631], [4.182, 8.68, 8.453], [13.693, 2.618, 11.141], [13.917, 7.62, 8.505], [10.852, 7.157, 11.546], [0.937, 5.293, 3.765], [13.022, 2.248, 3.16], [6.775, 5.041, 3.552], [6.281, 1.806, 5.548], [11.021, 12.921, 2.288], [4.174, 12.738, 4.515], [11.922, 7.087, 5.346], [9.359, 8.703, 12.807]], "Se": [[0.588, 8.18, 12.484], [7.357, 9.286, 6.69], [5.559, 12.479, 6.619], [8.627, 5.063, 2.139], [9.881, 6.883, 9.384], [12.715, 4.688, 10.504], [10.725, 4.078, 7.47], [1.517, 12.407, 2.434], [7.495, 4.943, 11.252], [3.354, 8.209, 1.188], [8.317, 1.127, 6.875], [6.178, 7.34, 3.732], [5.102, 3.823, 2.426], [1.836, 9.24, 8.04], [2.467, 0.081, 5.474], [9.844, 11.85, 6.878], [9.597, 2.116, 0.112], [7.574, 7.62, 0.041], [9.061, 13.663, 3.498], [1.634, 2.174, 9.726], [9.574, 6.636, 5.772], [6.0, 1.857, 10.013], [8.726, 13.768, 10.582], [7.066, 4.242, 5.807], [11.931, 7.824, 3.068], [1.688, 4.806, 13.307], [4.442, 3.176, 13.034], [13.628, 11.761, 13.019], [1.339, 2.994, 3.078], [11.746, 4.147, 2.621], [10.945, 9.687, 0.319], [3.179, 3.482, 5.926]]}}, "run_times": ["melt and quench on a learned NEP in LAMMPS, and an anneal on PET-MAD-S 1.6, 6 runs (97 to 103 atoms): 809 to 1,184 s each on 4 vCPUs (AMD EPYC, Intel Xeon).", "r²SCAN+rVV10 relaxation in VASP, 6 runs (97 to 103 atoms): 325 to 672 s each on 16 vCPUs (AMD EPYC, Intel Xeon).", "r²SCAN response to a field in VASP, 4 runs (97 to 103 atoms): 1,363 to 2,671 s each on 16 vCPUs (AMD EPYC, Intel Xeon).", "r²SCAN+rVV10 force constants in VASP, 3 runs (97 to 103 atoms): 540 to 749 s each on 16 vCPUs (AMD EPYC).", "r²SCAN+rVV10 elastic constants in VASP, 6 runs (97 to 103 atoms): 839 to 2,126 s each on 16 vCPUs (AMD EPYC, Intel Xeon).", "HSE06 levels in VASP, 4 runs (97 to 103 atoms): 218 to 288 s each on 16 vCPUs (AMD EPYC, Intel Xeon).", "r²SCAN optical spectrum in VASP, 4 runs (97 to 103 atoms): 335 to 767 s each on 16 vCPUs (AMD EPYC, Intel Xeon).", "r²SCAN+rVV10 force constants in VASP, with no result: 363 s on 16 vCPUs (AMD EPYC)."]}